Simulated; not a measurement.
{"step": "Ir(EtCp)(cod)* → Ir(cyclo[C(CHCH3)CHCHCHCH])(cod)* + H*", "covered_by": "(EtCp)*, 2 in the cell, or 1.1 a nm²", "abbreviations": {"EtCp": "ethylcyclopentadienyl, C7H9", "cod": "1,5-cyclooctadiene, C8H12"}, "face": "Ir(211)", "about": "Part of a network of reactions for the thermal atomic layer deposition of Ir on itself. The slab was cut from the crystal at rev-vdW-DF2's lattice (a = 3.859 Å), and is 8.5 Å thick, with its lowest 50% of atoms held. It has (111) terraces three atoms wide, between (100) steps. In rev-vdW-DF2's tests of this slab with Cl, CO and an adatom, a finer k-mesh than the energies' moved an energy of adsorption by up to 0.008 eV (0.4%), a wider cell (where the site was the same) by 0.009 eV (0.5%), and more held layers by 0.02 eV (1.2%), where the percentages are of those energies' mean size.", "method": "Plane-wave PAW DFT in our DFT code. rev-vdW-DF2 made the structures and vibrations, from starts that learned potentials proposed, and r²SCAN+rVV10, optB88-vdW and RPBE are single points on those structures. optB88-vdW is close kin to rev-vdW-DF2, so their agreement shows little. RPBE has no dispersion, so it binds large fragments too weakly, to the slab and to each other. A star marks what is adsorbed. Energies are electronic, with no zero-point energy unless they say so. PET-MAD ran with D3 dispersion. The slab is Ir120, with its lowest 60 atoms held, in a cell of 1.82 nm² by 30 Å, with a dipole correction. Its k-mesh is 2×2 shifted for structures and 2×2 shifted for energies, which are extrapolated from a Gaussian smearing of 0.2 eV. Each energy had a search for lower electronic states. rev-vdW-DF2's also tested for a magnet, and the other methods have spin only where it found one. In a bond or a structure the slab's atoms are marked (s) and the layer's (l), and z is from the slab's highest atom under the layer alone. Atoms count as bonded within 1.22 times the sum of their covalent radii plus 0.1 Å, and hollows of different stacking aren't told apart. Wavenumbers are with the slab held still, so by the reduced mass the stretch of a bond to one of its atoms is too low, by up to about half where that atom is much the lighter. The layer is held still too, so the stretch of a heavy atom's bond to one of its light atoms can be several times too low. The layer's copies are spectators, and whatever the equation names is added to them. Every structure has that same count, which stay whole on the slab but are arranged anew, and its energy is taken against the layer alone, as its own search arranged it, which needn't be the lowest way. What is added can squeeze the spectators into the rest of a small cell, which can cost more than on a wide face at this coverage. Only a metal atom that is added, bare or in a complex, may bond to spectators, and not if one of its ligands is their like. Any other bond to one counts as another species, and so as another step. Whether such a layer would form, or last at a process's temperature, isn't tested here. Each reactant and product is at its lowest found, in a cell of its own with the whole layer. But Ir(EtCp)(cod)* was sought by landing the free molecule, so a lower form may lie behind a barrier. A path may pass through such a form, and the values still count from the given one.", "the_layer_alone_in_rev-vdW-DF2": {"copies_by_their_bonds": {"C to 1 Ir (×5)": 2}}, "search": "The learned potential PET-MAD began 18 scans and 40 guesses with the bonds half made, tried tops in 112 further arrangements of the spectators, and refined the lowest. A further search put DFT's top on the clean face among the spectators. Another search began from a low pose of Ir(EtCp)(cod)* that DFT had relaxed. DFT tried only the lowest few paths, and a lower one may exist. Moves between sites, of the spectators too, are taken to be faster than the step.", "known_errors": ["Against 15 barriers of small molecules on Ru, Rh, Ir and NiAl, derived from measurements (three are those of functionals that match molecular beams, one of them RPBE), the mean absolute error was 0.41 eV (46% of the mean size) in rev-vdW-DF2, 0.50 (55%) in r²SCAN+rVV10, 0.35 (39%) in optB88-vdW and 0.16 (18%) in RPBE. On average rev-vdW-DF2 put the 7 from the gas 0.56 eV (77%) too low, the 5 splittings on the surface 0.29 eV (31%) too low and the 3 recombinations 0.28 eV (22%) too high. In rev-vdW-DF2, 29 differences between them of over 0.2 eV (0.87 on average) were 58% off, and 86% had the right sign. So rev-vdW-DF2 missed our pass mark (0.2 eV and 25%, with differences under 50% off and 85% right in sign). RPBE met it. Trends between faces are barely tested. No measured case had a halogen, a precursor or a large ligand, or was on Mo or a silicide.", "In all 26 whole reactions that were checked against tabulated enthalpies (of metal halides, carbonyls and RuO₄), all four methods put the way from the gaseous precursor to the film too far uphill, by a mean 1.6 to 1.9 eV a molecule (47% to 57% of the mean size). Their spread doesn't show this error, and how it's shared among the steps is unknown.", "That check is of clean faces. Among spectators only two values were checked, water's binding among O on Ru and CO's barrier to burning among O on Rh (with 0.44 of a layer, against the measured 0.5), and the mean absolute error was 0.18 eV (20% of the mean size) in rev-vdW-DF2, 0.33 (37%) in r²SCAN+rVV10, 0.18 (21%) in optB88-vdW and 0.27 (30%) in RPBE. These are too few for a pass.", "A lower arrangement may exist. A fragment that is no step's reactant has seldom had such a start.", "Of 161 random states and tops on covered faces, a search twice as long from another seed found one lower by over 0.1 eV for 29 (18%), by 1.12 eV at most, and only a higher one for 25. It found one for 1 of the 2 that had none.", "In 14 random cases with no spin in the narrower cells, VASP's r²SCAN+rVV10 gave the saddles' heights over their two ends within 0.008 eV of this program's on average (1.0% of their mean size), and 0.04 eV at worst."], "outcome": "The top is a saddle that was converged on DFT's forces, with a negative curvature along its mode. DFT relaxations from its two sides gave the structures before and after it. Those could stop at 0.05 eV/Å, so either may be a shelf and no true minimum.", "top_above_the_reactants_eV": {"covered": {"rev-vdW-DF2": 0.75, "r²SCAN+rVV10": 0.73, "optB88-vdW": 0.83, "RPBE": 0.77, "range": "0.10 eV, 13% of their mean size (0.10 eV without RPBE)"}, "clean": {"rev-vdW-DF2": 0.73, "r²SCAN+rVV10": 0.7, "optB88-vdW": 0.81, "RPBE": 0.81}}, "top_above_the_free_molecule_eV": {"covered": {"rev-vdW-DF2": -2.94, "r²SCAN+rVV10": -3.72, "optB88-vdW": -2.73, "RPBE": 1.18, "range": "4.90 eV, 185% of their mean size (0.99 eV without RPBE)", "signs": "differ, but only by RPBE's"}, "clean": {"rev-vdW-DF2": -3.62, "r²SCAN+rVV10": -4.44, "optB88-vdW": -3.35, "RPBE": 0.2}}, "rise_of_the_top_from_the_clean_face_eV": {"rev-vdW-DF2": 0.68, "r²SCAN+rVV10": 0.73, "optB88-vdW": 0.62, "RPBE": 0.97, "range": "0.35 eV, 47% of their mean size (0.11 eV without RPBE)", "signs": "agree"}, "rates": {"about": "By transition-state theory, at kT/h over the highest in free energy of the top and the two sides, with no tunnelling, diffusion or count of equivalent paths. Where two fragments meet, a constant is per site, and is to be multiplied by both coverages. The adsorbate's atoms vibrate harmonically on a rigid slab, with imaginary modes and those under 50 cm⁻¹ raised to that, which understates the entropy of what is loosely bound. They leave out the layer's own vibrations and the entropy of its arrangements. The products apart have no energy here, so no rise to them is counted.", "°C": [200, 300, 400], "forward": {"rev-vdW-DF2_zero_point_change_to_the_top_eV": -0.13, "rev-vdW-DF2_prefactor_over_the_top_at_300_°C_per_s": "6.7e+12", "log10_rate_constant_per_s": {"rev-vdW-DF2": [6.2, 7.4, 8.3], "r²SCAN+rVV10": [6.4, 7.5, 8.4], "optB88-vdW": [5.3, 6.7, 7.7], "RPBE": [6.0, 7.2, 8.1], "range": [1.1, 0.8, 0.7], "range_without_RPBE": [1.1, 0.8, 0.7]}}, "from_the_gas": {"about": "Of an ideal gas that is trapped at every collision, and then either leaves or takes this step, on 15 sites a nm². It assumes a free way to where the path begins, which may be a ready hole in the layer, so the real chance may be orders of magnitude lower.", "collisions_per_site_and_s_at_10_Pa": [4100.0, 3700.0, 3400.0], "log10_chance_per_collision_if_the_way_in_is_free": {"rev-vdW-DF2": [0.0, 0.0, 0.0], "r²SCAN+rVV10": [0.0, 0.0, 0.0], "optB88-vdW": [0.0, 0.0, 0.0], "RPBE": [-18.3, -16.4, -15.0], "range": [18.3, 16.4, 15.0], "range_without_RPBE": [0.0, 0.0, 0.0]}}}, "in_rev-vdW-DF2": {"apart": {"Ir(EtCp)(cod)*": "Ir to 5 Ir; C to 1 Ir (×5)"}, "along_the_path": {"before": {"eV_against_the_top_on_the_structures_mesh": -0.75, "parting_C6–H7_Å": 1.11, "bonded": "Ir to 5 Ir; C to 1 Ir (×5)"}, "top": {"eV_against_the_top_on_the_structures_mesh": 0.0, "parting_C6–H7_Å": 1.47, "bonded": "Ir to 5 Ir; C to 1 Ir (×6); H to 2 Ir"}, "after": {"eV_against_the_top_on_the_structures_mesh": -0.69, "parting_C6–H7_Å": 3.21, "bonded": "Ir to 5 Ir; C to 1 Ir (×6); H to 3 Ir"}}, "at_the_top": {"bonds_to_the_slab_Å": {"Ir1–Ir(s)": [2.69, 2.71, 2.77, 2.78, 2.84], "C6–Ir(s)": [2.36], "H7–Ir(s)": [1.83, 1.93], "C9–Ir(s)": [2.08], "C10–Ir(s)": [2.21], "C12–Ir(s)": [2.14], "C16–Ir(s)": [2.22], "C30–Ir(s)": [2.14]}, "own_bonds_Å": {"C2–C6": 1.51, "C6–C9": 1.46, "C9–C10": 1.49, "C10–C12": 1.5, "Ir1–C14": 2.15, "C12–C14": 1.54, "C9–C16": 1.47, "C14–C16": 1.5, "Ir1–C18": 2.19, "Ir1–C20": 2.19, "C18–C20": 1.42, "C20–C22": 1.52, "C22–C25": 1.54, "Ir1–C28": 2.22, "C25–C28": 1.54, "C28–C30": 1.49, "C30–C32": 1.51, "C18–C35": 1.51, "C32–C35": 1.54}, "bader_charge_e": -0.28, "bader_charges_e": {"Ir1": 0.32, "C2": 0.04, "C6": -0.06, "C9": -0.1, "C10": -0.08, "C12": -0.09, "C14": -0.08, "C16": -0.08, "C18": -0.1, "C20": -0.08, "C22": 0.05, "C25": 0.04, "C28": -0.09, "C30": -0.09, "C32": 0.04, "C35": 0.03}, "work_function_eV": {"the_layer_alone": 4.48, "with_it": 3.79}, "wavenumbers_cm-1": "636i 69 83 91 114 125 132 142 147 162 209 211 216 236 255 267 293 296 300 343 360 370 385 431 437 470 484 530 586 588 621 635 642 691 696 735 757 775 799 828 842 853 856 860 896 911 920 949 952 958 966 975 991 1003 1005 1016 1020 1047 1053 1059 1066 1087 1111 1137 1148 1164 1179 1187 1210 1216 1218 1230 1249 1258 1280 1290 1309 1312 1315 1323 1333 1355 1357 1378 1398 1414 1426 1430 1435 1444 1449 2652 2830 2850 2873 2894 2900 2901 2914 2917 2924 2943 2945 2965 2975 2980 2997 3014 3026 3042 3044", "to_the_nearest_spectators_Å": ["H19–H(l) 2.20", "H13–C(l) 2.33"], "structure_Å": "Ir1 0.00 0.00 0.92; C2 -1.88 -4.99 3.22; H3 -1.43 -4.68 4.18; H4 -2.62 -4.24 2.91; H5 -2.41 -5.94 3.39; C6 -0.80 -5.17 2.18; H7 -1.43 -6.02 1.16; H8 -0.09 -5.99 2.40; C9 -0.16 -4.03 1.53; C10 1.20 -4.05 0.93; H11 1.81 -4.92 1.21; C12 1.81 -2.70 1.17; H13 2.67 -2.78 1.85; C14 0.71 -1.82 1.80; H15 1.01 -1.57 2.83; C16 -0.55 -2.64 1.77; H17 -1.23 -2.51 2.61; C18 0.43 1.95 1.81; H19 1.13 2.45 1.10; C20 1.05 0.95 2.60; H21 2.12 0.80 2.44; C22 0.51 0.65 3.98; H23 0.44 1.61 4.54; H24 1.23 0.04 4.54; C25 -0.85 -0.06 3.92; H26 -0.71 -1.11 4.20; H27 -1.55 0.35 4.67; C28 -1.52 -0.02 2.54; H29 -2.12 -0.93 2.42; C30 -2.42 1.11 2.16; H31 -3.48 0.90 2.42; C32 -2.00 2.44 2.73; H33 -2.75 3.22 2.50; H34 -1.99 2.36 3.84; C35 -0.63 2.94 2.23; H36 -0.80 3.60 1.36; H37 -0.18 3.58 3.01; Ir(s) -0.16 1.24 -1.45; Ir(s) 0.39 -1.42 -1.43; Ir(s) 2.30 0.33 -0.72; Ir(s) -1.77 -1.96 0.04; Ir(s) -2.42 0.84 0.04; Ir(s) -1.39 -4.63 -0.04; Ir(s) -0.80 -7.37 -0.07; Ir(s) 0.96 -4.14 -1.27; Ir(s) 2.79 -2.32 -0.69; H(l) 2.42 3.79 2.27; C(l) 4.98 -2.62 2.07"}}, "notes": ["In RPBE the reactant lies above the free molecule at this structure, so barriers and rates from that state mean little there."], "doubts": ["The barrier to getting through the layer from the gas has no estimate here, and may be what limits this step.", "Some of these results are doubtful; see the notes after them."], "notes_on_the_results": {"doubts": ["Ir(EtCp)(cod)* has a ring that lies on the surface, and holds its Ir by only one carbon, so it's well on the way to splitting.", "Ir(EtCp)(cod)* on the clean face has a ring that lies on the slab, and holds its Ir by only one carbon, so it's well on the way to splitting."]}, "run_times": ["a search for a fragment's layers with the learned potential PET-MAD (280 atoms): 9,107 s on 16 vCPUs (Intel Xeon).", "anneals by molecular dynamics, and relaxations with a learned potential, and not DFT (152 atoms): 111 s on one shared H100.", "relaxations with a learned potential, and not DFT (152 atoms): 2 s on one shared H100.", "rev-vdW-DF2 relaxation of a slab in our DFT code, 5 runs (152 atoms): 386 to 982 s each on 16 vCPUs (AMD EPYC, Intel Xeon).", "rev-vdW-DF2 single point on a slab in our DFT code, with a search for lower electronic states, 3 runs (152 to 189 atoms): 108 to 800 s each on 16 vCPUs (AMD EPYC).", "a search for a fragment's poses with the learned potential PET-MAD (157 atoms): 911 s on 16 vCPUs (AMD EPYC).", "a search for a step's saddles with the learned potential PET-MAD, 4 runs (157 to 189 atoms): 904 to 3,366 s each on 16 vCPUs (AMD EPYC, Intel Xeon).", "a search for a fragment's poses among spectators with the learned potential PET-MAD (189 atoms): 1,173 s on 16 vCPUs (Intel Xeon).", "rev-vdW-DF2 search for a saddle and its ends in our DFT code, with the learned potential PET-MAD choosing the steps, 2 runs (189 atoms): 4,331 to 9,961 s each on 16 vCPUs (AMD EPYC, Intel Xeon).", "r²SCAN+rVV10 single point on a slab in our DFT code, with a search for lower electronic states, 2 runs (152 to 189 atoms): 632 to 693 s each on 16 vCPUs (Intel Xeon).", "optB88-vdW single point on a slab in our DFT code, with a search for lower electronic states, 2 runs (152 to 189 atoms): 112 to 262 s each on 16 vCPUs (AMD EPYC, Intel Xeon).", "RPBE single point on a slab in our DFT code, with a search for lower electronic states, 2 runs (152 to 189 atoms): 108 to 167 s each on 16 vCPUs (AMD EPYC, Intel Xeon).", "rev-vdW-DF2 force constants of an adsorbate by finite differences in our DFT code, 7 runs (189 atoms): 1,835 to 4,917 s each on 16 vCPUs (AMD EPYC, Intel Xeon)."]}